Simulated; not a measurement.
{"formula": "Cu2CdSnSe2S2", "space_group": "Fmm2", "property": "quasiparticle band gap", "method": {"name": "G₀W₀ from HSE06 with the DFT code's correction for the incomplete basis, without phonons or spin–orbit coupling, but for the values that name the coupling", "program": "The DFT code, with the basis correction from", "known_error": "In our tests on 40 compounds of Cu, G₀W₀ from HSE06 with the basis correction and the self-energy's diagonal alone missed 27 measured band gaps by 0.2 eV on average (by 5% in the median) and by 0.9 at worst, and was too wide in 20 and too narrow in 7. It lay from 0.15 eV above to 0.96 eV above the 13 measured optical gaps, which excitons can lower, and differed from them by 14% in the median. Spin–orbit coupling was included in 1 of those tests."}, "notes": ["For the gap with spin–orbit coupling, each band edge is moved as the coupling moves it in r²SCAN."], "values": {"band_gap_eV": 1.12, "gap_type": "direct", "valence_top_at": "Γ", "conduction_bottom_at": "Γ", "least_direct_gap_eV": 1.12, "numerical_error_eV": 0.25, "quasiparticle_weight_at_valence_top": 0.74, "quasiparticle_weight_at_conduction_bottom": 0.79, "gap_between_the_same_states_in_HSE06_eV": 0.89, "gap_between_the_same_states_with_bare_exchange_eV": 7.3, "band_gap_with_spin_orbit_eV": 1.11, "least_direct_gap_with_spin_orbit_eV": 1.11}, "structure": {"cell": {"a": 8.08, "b": 8.071, "c": 11.194}, "sites": [["Cu", "8b", 0.25, 0.25, 0], ["Cd", "4a", 0, 0, 0.2282], ["Sn", "4a", 0, 0, 0.7345], ["Se", "8d", 0.2464, 0, 0.8776], ["S", "8c", 0, 0.2393, 0.5976]], "relaxed_in": "r²SCAN", "starting_structure": "a calculated one from the Open Quantum Materials Database"}, "ground_state": {"method": "r²SCAN", "program": "dft", "energy_above_hull_meV_per_atom": 20, "band_gap_eV": 0.19, "band_gap_with_spin_orbit_eV": 0.17, "magnetic_order": "none"}, "notes_on_the_results": {"notes": ["On 96 k-points, with the screening and the empty bands cut off at 100 eV, G₀W₀'s gap is an unconverged 0.74 eV between the final edge states. Extrapolating the mesh, from 32 and 96 points, changes that by +0.03 eV. The DFT code's own correction for the incomplete basis, taken from two further runs on that finer mesh, one without it and one with it and with the program's own choice of bands and screening cutoff, changes it by +0.34 eV. The numerical error is about ±0.25 eV, mostly from the basis. The basis's share of that error isn't measured for this crystal, but is taken as 40% of the correction, and at least 0.25 eV.", "The compact d levels of Cu converge very slowly with the basis in GW, so where they form a band edge, the gap rests on the DFT code's correction for that basis, and may be off by a few tenths of an eV.", "Spin–orbit coupling changes r²SCAN's gap by under 0.02 eV.", "With the coupling, r²SCAN's least direct gap is 0.18 eV. Its bands are taken not to be inverted, since the states on the gap's two sides don't exchange their weights on the elements.", "As is usual, this G₀W₀ takes only the self-energy's diagonal, and linearises the quasiparticle equation. The weights Z are from the runs without the basis correction.", "The DFT code gives the quasiparticle levels and their correction for the basis, and our own scripts extrapolate them in k-points and interpolate them onto a denser mesh of k-points."]}, "run_times": {"this_property": ["G₀W₀@HSE06 quasiparticle energies with their ground state (8 atoms, 32 k-points, 472 bands, 100 eV screening cutoff): 24 s on 16 vCPUs (AMD EPYC).", "G₀W₀@HSE06 quasiparticle energies with their ground state (8 atoms, 96 k-points, 472 bands, 100 eV screening cutoff): 50 s on 60 vCPUs (AMD EPYC).", "r²SCAN single point with band energies, 3 runs (8 atoms): from 12 s (75 k-points, bands at 8 k-points) to 15 s (128 k-points, bands at 2 k-points) on 4 vCPUs (AMD EPYC), summing to 42 s.", "G₀W₀@HSE06 quasiparticle energies without the basis correction, with their ground state (8 atoms, 96 k-points, 472 bands, 100 eV screening cutoff): 5.5 min on 4 vCPUs (Intel Xeon).", "G₀W₀@HSE06 quasiparticle energies with the basis correction, with their ground state (8 atoms, 96 k-points, 304 bands, 100 eV screening cutoff): 5.5 min on 4 vCPUs (Intel Xeon).", "r²SCAN+SOC single point with band energies, 2 runs (8 atoms, 75 k-points): 13 s (bands at 8 k-points) and 18 s (with a search for the band edges over many further k-points) on 16 vCPUs (AMD EPYC).", "Together these used 1.9 vCPU-hours."]}}